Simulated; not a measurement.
{"formula": "HfGeBr6", "space_group": "C2/m", "property": "orbital make-up of the electronic states", "method": {"name": "r²SCAN+rVV10, with Löwdin's projections of the states", "program": "our DFT code", "known_error": "In our tests on 61 crystals, our DFT code and VASP agreed within 0.05 eV on a centre and 1 point on a share nine times in ten, but another choice of orbitals often changes a share by 10 to 60% of itself, and typically moves a centre by 0.1 eV, or by 0.3 for an early metal's d and 0.7 for a metal's p."}, "notes": ["Our DFT code projects the states on free atoms' orbitals, made orthogonal by Löwdin's method, and our own script averages over energy, so counts and shares are approximate.", "A shell's centre is the mean energy of the middle 80% of its filled states, over all its element's atoms, and its marks are the means around their 10% and 90% points. Its count includes its share of the bonds, so a formally empty shell has one too.", "Energies are from the valence-band top, and states are counted down to −17 eV. A shell may have gaps between its marks, so its centre is a mean and needn't be a level. Weight in a distant band can pull a mark far out, and the centre too.", "The shares of the highest filled and the lowest empty state are means over any states that are degenerate with them. Those within 0.3 eV can differ, since a flatter band nearby can outweigh that state.", "The rest of the states lies in shells that aren't named, such as most elements' outer s, or in no orbital, as between the atoms. Most metals' empty p shells aren't projected on, so their neighbours' counts and shares take in part of that weight.", "These states are calculated without spin–orbit coupling, which would split Br 4p and Hf 5d.", "The remaining notes are on the crystal's structure and ground state.", "The gap of a halide in r²SCAN+rVV10 is typically 25 to 35% too narrow, by our tests."], "values": {"filled_shells": {"Hf 5d": {"electrons_per_atom": 2.5, "centre_eV": null, "lower_mark_eV": null, "upper_mark_eV": -1.6}, "Ge 4s": {"electrons_per_atom": 2.0, "centre_eV": -6.34, "lower_mark_eV": -9.3, "upper_mark_eV": -0.6}, "Ge 4p": {"electrons_per_atom": 1.6, "centre_eV": null, "lower_mark_eV": null, "upper_mark_eV": -2.3}, "Br 4p": {"electrons_per_atom": 5.3, "centre_eV": -2.34, "lower_mark_eV": -4.1, "upper_mark_eV": -1.0}}, "shares_within_0.3_eV_of_the_valence_band_top_percent": {"Br 4p": 73, "Ge 4s": 23, "Hf 5d": 2, "Ge 4p": 1, "the rest": 2}, "shares_within_0.3_eV_of_the_conduction_band_bottom_percent": {"Hf 5d": 59, "Ge 4p": 23, "Br 4p": 10, "the rest": 9}, "shares_of_the_highest_filled_state_percent": {"Br 4p": 75, "Ge 4s": 23, "the rest": 1}, "shares_of_the_lowest_empty_state_percent": {"Hf 5d": 51, "Ge 4p": 38, "Br 4p": 1, "the rest": 10}}, "structure": {"cell": {"a": 6.68, "b": 11.508, "c": 6.654, "beta": 108.04}, "sites": [["Hf", "2a", 0, 0, 0], ["Ge", "2d", 0, 0.5, 0.5], ["Br", "4i", 0.2443, 0, 0.7636], ["Br", "8j", 0.2342, 0.1602, 0.2403]], "relaxed_in": "r²SCAN+rVV10", "starting_structure": "a calculated one from the Alexandria database"}, "ground_state": {"method": "r²SCAN+rVV10", "program": "our DFT code", "energy_above_hull_meV_per_atom": 52, "magnetic_order": "none"}, "notes_on_the_results": {"notes": ["Part of Hf 5d lies far down, among the s bands, which pull its lower mark down to −12.6 eV, and can pull its centre too, which comes out at −3.87 eV, so neither is given as a value.", "Part of Ge 4p lies far down, among the s bands, which pull its lower mark down to −14.6 eV, and can pull its centre too, which comes out at −4.90 eV, so neither is given as a value.", "The remaining notes are on the crystal's structure and ground state.", "The crystal lies 52 meV per atom above another structure of this formula, one from our own calculations in space group R3."]}, "run_times": {"this_property": ["Our DFT code, r²SCAN+rVV10 single point with density of states (8 atoms, 100 k-points, 900-point k-mesh for the density of states): 31 s on 16 vCPUs (Intel Xeon)."]}}